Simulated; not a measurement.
{"formula": "Cs3Rh2O6", "space_group": "R-3", "property": "band gap", "method": {"name": "HSE06, without phonons or spin–orbit coupling", "program": "dft", "known_error": "In our one test on a magnet of a 4d or 5d metal HSE06's gap was about 2 eV wider than the measured one, and in 44 magnetic insulators of 3d metals it missed by 0.7 eV on average."}, "notes": ["An atomic sphere holds only a third to three quarters of a 4d or 5d ion's spin.", "Coordinates of k are in the reciprocal axes of the conventional cell.", "The remaining notes are on the crystal's structure and ground state.", "Without a U, r²SCAN can turn an insulating oxide or halide with moments into a metal.", "r²SCAN can give a metal moments that are too large, or that the real one lacks, and can choose the wrong order."], "caution": "Some of these results are doubtful; see the notes after them.", "structure": {"cell": {"a": 11.882, "c": 10.546}, "sites": [["Cs", "18f", 0.0288, 0.4026, 0.3249], ["Rh", "3a", 0, 0, 0], ["Rh", "3b", 0, 0, 0.5], ["Rh", "6c", 0, 0, 0.2499], ["O", "18f", 0.021, 0.1356, 0.3765], ["O", "18f", 0.0317, 0.1381, 0.8743]], "relaxed_in": "r²SCAN", "starting_structure": "a guess, made by putting other elements into another crystal's structure, and relaxing or resizing it with learned potentials"}, "values": {"band_gap_eV": 0.43, "gap_type": "direct", "valence_top_at": "zone-boundary point k = (0.5, 0.5, 0)", "conduction_bottom_at": "zone-boundary point k = (0.5, 0.5, 0)", "least_direct_gap_eV": 0.43, "sizes_of_the_largest_moments_within_atomic_spheres_μB": {"Rh": 0.83, "O": 0.2}}, "ground_state": {"method": "r²SCAN", "program": "dft", "energy_above_hull_meV_per_atom": 0, "band_gap_eV": 0.0, "magnetic_order": "ferromagnetic", "kind_of_order_is_decided_in_this_method": false}, "notes_on_the_results": {"notes": ["Both edges belong to the minority spin.", "HSE06 can hold up moments and open a false gap in a compound of a 4d or 5d metal that is really a metal, as many ruthenates and molybdates are.", "The remaining notes are on the crystal's structure and ground state.", "The magnetic order is undecided, since an order that lay near or below parallel spins in rougher runs has no final run on this structure.", "A distortion to a lower symmetry shifts atoms by up to 0.03 Å, which is averaged out in the structure that is given.", "The ground state leaves out spin–orbit coupling, which is strong on Rh, and can change or remove the moments, and with them the order and any gap."]}, "run_times": {"this_property": ["HSE06 single point with band energies, 2 runs (22 atoms, 54 k-points, spin-polarised): 5.7 min (bands at 7 k-points) and 11 min (bands at 10 k-points) on 16 vCPUs (Intel Xeon).", "HSE06 single point with band energies (22 atoms, 54 k-points, bands at 10 k-points, spin-polarised): 3.8 min on 32 vCPUs (Intel Xeon).", "PBEsol+U single point, 7 runs (22 atoms, 2×2×2 k-mesh, spin-polarised): 15 to 36 s each on 4 vCPUs (Intel Xeon), summing to 3.0 min.", "PBEsol+U search for the lowest filling of the orbitals (22 atoms, 2×2×2 k-mesh, spin-polarised, light settings): 17 min on 4 vCPUs (Intel Xeon).", "Together these used 7.8 vCPU-hours."]}}